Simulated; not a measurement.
{"film": "Rh", "face": "Rh(100)", "precursor": "Rh(EtCp)(chd)", "co_reactants": ["H2"], "abbreviations": {"EtCpH": "1-ethylcyclopentadiene, C7H10", "EtCp": "ethylcyclopentadienyl, C7H9", "chd": "1,3-cyclohexadiene, C6H8", "C6H6": "benzene, C6H6"}, "about": "A calculated cycle of thermal atomic layer deposition (ALD), in growth on one face of the film itself, so it says nothing of nucleation on another material. Its values are calculated, and use a measurement only where they say so. The precursor and the process may never have been tried, and volatility wasn't calculated. * marks an adsorbed species, (g) a gas and (s) a solid. Formulas show which atoms are joined, and no multiple bonds.", "caveat": "In rev-vdW-DF2's tests of this slab with Cl, CO and an adatom, a finer k-mesh than the energies' moved an energy of adsorption by up to 0.01 eV (0.6%), a wider cell (where the site was the same) by 0.007 eV (0.4%), and more held layers by 0.02 eV (1.1%), where the percentages are of those energies' mean size.", "series": ["Thermal ALD on Rh(100) with H2, in which the metal's precursor changes", "Thermal ALD on Rh(100) from Rh(EtCp)(chd), in which the co-reactant changes", "Thermal ALD from Rh(EtCp)(chd) and H2, in which the film or its face changes"], "conditions": "Rh(EtCp)(chd) at 10 Pa for 2 s, then H2 at 100 Pa for 10 s, each followed by 5 s in vacuum.", "method": {"slab": "The slab was cut from the crystal at rev-vdW-DF2's lattice (a = 3.811 Å), and is 7.6 Å thick, with its lowest 60% of atoms held. In rev-vdW-DF2 its surface energy is 14% above that of the lowest face that was tried, (111).", "dft": "Plane-wave PAW DFT in our DFT code. Each adsorbed fragment and each step was calculated alone on a slab about 11 to 14 Å wide. Learned potentials proposed poses and paths, and rev-vdW-DF2 gave the structures and the adsorbates' harmonic vibrations. r²SCAN+rVV10, optB88-vdW and RPBE are single points on those. optB88-vdW is close kin to rev-vdW-DF2, so their agreement shows little. RPBE has no dispersion, and can leave a molecule unbound on those structures, which acts as a false barrier to its landing, so its kinetics means little for bulky precursors.", "network": "The steps were listed by rule: the loss of each ligand, the scissions of small fragments, chosen transfers of H and of ligands, and the ways to volatile products. A step outside that list may be faster. A metal complex or silane that any of our cycles doses is taken only in the pose in which it lands, even where a step makes it on the face. Some have a form that is lower by 0.2 to about 2 eV, so such a step can be far too slow. A larger ligand breaks down only by the one or two routes that a rough search with the learned potential PET-MAD found easiest, and takes H in one order. That choice matters: for one Ru precursor, adding other cycles' carbon fragments cut the growth 7 to 600 times, and the precursor's own deposition thousands of times.", "rates": "Harmonic transition-state theory, on the adsorbates' own modes less a saddle's lowest, with those under 50 cm⁻¹ raised to that, and ideal gases with their full entropy. There's no tunnelling, and equivalent paths count once. Diffusion and a molecule's landing in its adsorbed state are assumed to have no barrier. An atom joins or leaves a solid, with no barrier, as a bare adatom. On a flat face a lone one usually lies well above the solid, so the last ligand may leave more easily at a real step or island. A metal atom can also do so with one of the face's O, as at a kink, and in a further run with one halogen. Either can give etching, which may or may not be real. Where DFT's layers of a compound film's own elements, or of Al or Zn, gather into islands, atoms also pass straight between those and the solids, which can speed etching as well as growth, though a step's values are a lone adatom's. Other atoms first have to leave theirs.", "simulation": "Our own mean-field rate equations, with 15 sites a nm² and nothing fitted to measurements, ran from the clean face for up to 100 cycles. Residues can go on building up for thousands, so even a growth that isn't marked as still changing may later fall, or stop. By-products never return, one with a metal, Si or B but no C or H leaves no faster than its vapour pressure in that functional allows (where it isn't also a reactant, and the calculated solids and 100 Pa of O2 can make it up; RPBE's is often many powers of ten above the others', and can give false etching), and the face keeps its structure. In a cycle, residues stay on top and block the face, and a solid that their chemical potentials favour is only noted. The precursor was also run by itself, on the steps that all its cycles on this face share, and once more with its metal's carbides, nitrides, oxides and phosphides free to grow and one atomic layer of the film within reach. Any carbon of its own can also become graphite, with no barrier, in a third such run, and in no other. In those three its own O, and its N except on a nitride, are crowded as its other fragments are. No other solid has a surface of its own, so the model can miss the growth of an oxide that ends a real window. The cycles ended sooner only where they repeated exactly, or were very slow to integrate. Any others are marked as still changing if their deposit varied by over 5% plus 0.005 atoms a nm² in the last 30, unless they swing. A swing's mean can depend on the time steps. Bare foreign adatoms that are under 1e-20 a site name no solid, unless the face also holds islands of them, or bare carbon chains.", "crowding": "A fragment's binding weakens as in DFT's layers of it, or of one with the same two or more atoms other than H, and steeply beyond the densest, which a small cell can make too sharp for a large ligand. Any other, and NH3, is raised by the layer's spreading pressure times its van der Waals footprint, and if it's volatile by at most its binding. Any attraction in DFT's layers is left out, unless single atoms gather into islands. A gas with a calculated vapour pressure counts as volatile above 1e-4 Pa, a sharp switch that can itself start or stop the growth. Only this cycle's own layers lend their curves, so another cycle on this face may crowd the same fragment differently. A molecule that may lie on top of the layer takes almost no room, so one that evaporates slowly can pile up past a layer. A metal complex's saddle is raised as its reactants are, and any other by the mean of its two sides. There are no hydrogen bonds between unlike species, so NH3 and H2O are hindered too much. In 5678 of our rev-vdW-DF2 calculations of a fragment or a saddle in a layer of another, made after this rule was chosen, the mean rise was 0.52 eV, and 0.80 eV by this rule, whose mean error was 0.50 eV (77% of the rises' mean size). 40% of those layers were of O, CO, Cl or F, and 75% on pure metals. A full layer can jam, since a step's products need their whole size in it, which can give a false lack of growth. Growth can be very sensitive to those sizes: making one residue 7% smaller cut one cycle's a hundredfold, and giving fragments that differ only in H their own sizes, in place of one, moved some onsets by over 200 K, in several functionals alike. The model also assumes that H crowds only H, that bare metal atoms crowd only each other, that a co-reactant's own O, N, halogen, Si, B, Al or Zn species crowd only each other (but for O beside a halide or oxide precursor), and that all the rest crowd each other. In DFT's layers those groups do crowd each other. The assumption stands in for a real layer's defects and for reactions on top of it, so the groups' amounts can add up to more than a real face holds. One further run has a single group. Where a layer was calculated in two cells, and its lone fragment binds more strongly in the wider one than in the narrower, that gain is left out, as is any smaller repulsion."}, "checks_against_measurements": ["This model missed our pass mark against published processes (70% of each outcome right, and temperatures within 50 K, better than guessing their median and 75% in order). So did an earlier version, whose cases guided its changes. It ran at its own doses, on flat faces, and is fitted to no case, but wasn't built blind to any. Growth counted, self-limited or not, at any temperature that the paper tried, unless one foreign solid stayed favoured. The figures are rev-vdW-DF2's. Its new cases are too few for a pass. Of 6 processes that grew the metal, it grew it in 3, but all of those are just old cases with one more dose. In 6 that grew an oxide or a nitride, it grew no metal, but nothing else either. For 7 precursors, its temperatures of decomposition were a mean 219 K from the published ones (42% of the absolute temperature; +162 K with its sign), or 120 K (23%; +40 K) if their carbon can become graphite, against 85 K for guessing their median. Many of the published ones are only upper bounds, and one is disputed. On the old cases, which are no test of the changes, it grew the metal in 19 of the 24 that did (RPBE in 4, and rev-vdW-DF2 in 2 if every adsorbate crowds every other), and wrongly in 3 of the 11 that didn't. It was off by 78 K (16%; +58 K) in 18 lowest reported temperatures of growth, against 47 K for guessing, and by 267 K (50%; +255 K) in 8 of decomposition, or 126 K (24%; +37 K) with graphite, against 86 K. Temperatures outside 50 to 650 °C count as those ends, and without graphite 9 of the 15 precursors didn't decompose below 650 °C. Most of the processes that grew the metal burn the ligands of Ru, Rh or Ir, and none confirms the model's growth from a chloride, or of a silicide or an aluminide.", "The model also missed our pass mark on published processes for Co, Cu, Ni, Pt, W and four nitrides, with no silicide or aluminide among them. They were listed beforehand, but the model was then changed after runs on closely related cycles, and a few weren't calculated. In rev-vdW-DF2 it grew the metal in 13 of 15 that did (7 if every adsorbate crowds every other, and 4 in RPBE), though two of those were only a Cu precursor's own decomposition. The count stayed at 13 until more of nitrogen's steps were added, which made it 14, but that came after these results had been seen, so the gain is no test. It grew the metal in just 2 of 12 more that had been set aside as poorer tests. It grew a conducting nitride in 2 of 10 that did, and only from 450 °C. Of 28 that gave an oxide, another nitride or nothing, it wrongly grew the conductor in 11 (4 with that crowding), and nothing in 14. With O₂ or O₃ as the only co-reactant, all 12 processes of Co, Cu, Ni and W really gave oxides, but it gave the metal in 7. It was off by a mean 122 K (23% of the absolute temperature; +89 K with its sign) in 11 lowest reported temperatures of growth, most of all on the nitrides, against 79 K for guessing their median. In 11 temperatures of decomposition, many only bounds and none on Cu or Ni, it was off by 264 K (51%; +264 K), or 135 K (26%; +84 K) with graphite, against 66 K. Those figures count as 650 °C the 2 that didn't grow below that, and the 7 that didn't decompose (1 with graphite).", "Against the tabulated enthalpies of 26 whole reactions of 12 precursors (halides, carbonyls and RuO₄), for each molecule of precursor, the mean absolute error was 1.57 eV (47% of the mean size) in rev-vdW-DF2, 1.59 (47%) in r²SCAN+rVV10, 1.94 (57%) in optB88-vdW and 1.76 (52%) in RPBE. Every one was too far uphill in every method, so the methods' spread doesn't show this error. VASP repeated three of them in all but RPBE, and was a further 0.05 to 0.36 eV uphill (2% to 13% of the error). In rev-vdW-DF2, 93 differences between them of over 0.3 eV (5.1 on average) were 15% off, and 95% had the right sign. So rev-vdW-DF2 missed our pass mark (0.5 eV and 15%). For 3 that burn two precursors' ligands, the mean absolute error was 5.53 eV (8.9% of the mean size) in rev-vdW-DF2, 4.46 (7.1%) in r²SCAN+rVV10, 5.67 (9.1%) in optB88-vdW and 4.88 (7.8%) in RPBE. So rev-vdW-DF2 missed our pass mark (the same).", "Against 15 barriers of small molecules on Ru, Rh, Ir and NiAl, derived from measurements (three are those of functionals that match molecular beams, one of them RPBE), the mean absolute error was 0.41 eV (46% of the mean size) in rev-vdW-DF2, 0.50 (55%) in r²SCAN+rVV10, 0.35 (39%) in optB88-vdW and 0.16 (18%) in RPBE. On average rev-vdW-DF2 put the 7 from the gas 0.56 eV (77%) too low, the 5 splittings on the surface 0.29 eV (31%) too low and the 3 recombinations 0.28 eV (22%) too high. In rev-vdW-DF2, 29 differences between them of over 0.2 eV (0.87 on average) were 58% off, and 86% had the right sign. So rev-vdW-DF2 missed our pass mark (0.2 eV and 25%, with differences under 50% off and 85% right in sign). RPBE met it. Trends between faces are barely tested. No measured case had a halogen, a precursor or a large ligand, or was on Mo or a silicide.", "Against 9 binding energies of H, O and small molecules on Ru, Rh and Ir, derived from measurements, the mean absolute error was 0.33 eV (29% of the mean size) in rev-vdW-DF2, 0.49 (43%) in r²SCAN+rVV10, 0.33 (29%) in optB88-vdW and 0.29 (25%) in RPBE. In rev-vdW-DF2, all of them were too strong. RPBE's error is mostly that of NH₃ and two alkanes, which it binds too weakly or not at all. In rev-vdW-DF2, 7 differences between them of over 0.2 eV (0.61 on average) were 25% off, and 100% had the right sign. So rev-vdW-DF2 missed our pass mark (0.2 eV and 25%, with differences under 50% off and 85% right in sign). Trends between faces are barely tested. No measured case had a halogen, a precursor or a large ligand, or was on Mo or a compound."], "this_network": {"fragments": 83, "steps": {"with a saddle": 101, "with no saddle on their lowest proposed path": 1, "with an estimated top": 4}, "layers": 8}, "how_steps_are_given": "Each functional's list is the reaction energy and the barrier (electronic, in eV), and log10 of the rate constant per second at 200, 300 and 400 °C. All are for the bare face, and count from reactants that lie apart, so crowding changes them. A rate is the constant times each reactant's coverage, and a landing's is for one site at its dose's pressure. The bonds and the prefactor are rev-vdW-DF2's, and the prefactor goes with the electronic barrier at 300 °C. The lists of fastest steps rank only scissions, chosen transfers and desorption, and not additions or most other reverse steps, which may be faster.", "cycle": {"simulation": "rev-vdW-DF2's at 350 °C", "outcome": "self-limited growth", "its last cycle's balance for each Rh atom, to two figures, without traces but with side reactions, which an endless supply of gas can make huge": "Rh(EtCp)(chd)(g) + 8 H2(g) → Rh(s) + 0.99 C6H6(g) + 0.28 C2H4(g) + 6.5 CH4(g)", "route": "One closed route along that cycle's net flows, for one unit of Rh. Others run beside it, so its net reaction needn't be the balance.", "net": {"reaction": "Rh(EtCp)(chd)(g) + 17/2 H2(g) → Rh(s) + C6H6(g) + 7 CH4(g)", "electronic energy, and free energy at 200, 300 and 400 °C with each gas at 1 bar, in eV": {"rev-vdW-DF2": [-7.35, -5.87, -5.81, -5.71], "r²SCAN+rVV10": [-8.13, -6.65, -6.58, -6.48], "optB88-vdW": [-7.44, -5.96, -5.89, -5.79], "RPBE": [-8.46, -6.98, -6.91, -6.81]}, "agreement": "The functionals agree on the sign at 300 °C, where they differ by up to 1.10 eV, or 17% of its mean size.", "by_other_methods": {"about": "Enthalpy at 298 K, partly from measurement. The gases and the solid's free atoms are in each method, in Gaussians, with rev-vdW-DF2's vibrations. The atoms condense by their elements' measured enthalpies of sublimation (CRC Handbook, 2000), and a compound forms from its elements in rev-vdW-DF2. It has no spin–orbit coupling, whose lowering of a heavy atom would put deposition further downhill. No rate or simulation uses it. Against the tabulated enthalpies of 12 reductions of gaseous halides and oxides by H₂, the mean absolute error was 0.46 eV (20% of the mean size) in ωB97M-V, 0.55 (23%) in ωB97M(2) and 0.35 (15%) in CCSD(T). So ωB97M-V missed our pass mark (0.5 eV and 15%). On the 26 reactions by which the slabs' methods were checked, the mean absolute error was 0.72 eV (21% of the mean size) in ωB97M-V, 0.85 (25%) in ωB97M(2) and 0.32 (9.4%) in CCSD(T). On the 3 that burn ligands, the mean absolute error was 1.68 eV (2.7% of the mean size) in ωB97M-V, 1.68 (2.7%) in ωB97M(2) and 0.32 (2.1%) in CCSD(T) (on the 1 that gave a value). No scored case had Rh or Ir.", "enthalpy_at_25_°C_eV": {"CCSD(T)": -6.45, "ωB97M-V": -7.2, "ωB97M(2)": -6.43}}}, "doses": [{"dose": "Rh(EtCp)(chd)", "sum": "Rh(EtCp)(chd)(g) → Rh(s) + C6H6(g) + CCHCHC* + 9/2 H2(g) + 3 C*", "steps": [{"step": "Rh(EtCp)(chd)(g) → Rh(EtCp)(chd)*", "rev-vdW-DF2": [-1.87, 0.0, 3.7, 3.6, 3.6], "r²SCAN+rVV10": [-2.33, 0.0, 3.7, 3.6, 3.6], "optB88-vdW": [-1.86, 0.0, 3.7, 3.6, 3.6], "RPBE": [0.2, 0.2, -2.8, -2.4, -2.1]}, {"step": "Rh(EtCp)(chd)* → Rh(cyclo[C(CHCH3)CHCHCHCH])(chd)* + H*", "rev-vdW-DF2": [-3.17, 0.27, 10.9, 11.3, 11.5], "r²SCAN+rVV10": [-3.58, 0.23, 11.4, 11.6, 11.8], "optB88-vdW": [-3.04, 0.35, 10.0, 10.5, 10.9], "RPBE": [-1.83, 0.38, 9.8, 10.3, 10.7], "bonds_at_the_saddle": "C–H 1.40 Å", "log10_prefactor": 13.6}, {"step": "Rh(cyclo[C(CHCH3)CHCHCHCH])(chd)* → Rh(chd)* + cyclo[C(CHCH3)CHCHCHCH]*", "note": "Its top is the highest of several saddles.", "rev-vdW-DF2": [-0.14, 7.7, 8.6, 9.2], "r²SCAN+rVV10": [-0.11, 0.56, 6.9, 7.9, 8.6], "optB88-vdW": [-0.19, 0.43, 8.2, 9.0, 9.6], "RPBE": [-0.35, 0.41, 8.4, 9.2, 9.7], "bonds_at_the_saddle": "Rh–C 2.36 Å", "log10_prefactor": 12.8}, {"step": "Rh(chd)* → Rh(cyclo[CH2CHCHCHCHCH])* + H*", "rev-vdW-DF2": [-0.57, 0.77, 5.8, 7.1, 8.0], "r²SCAN+rVV10": [-0.71, 0.79, 5.7, 7.0, 7.9], "optB88-vdW": [-0.49, 0.83, 5.2, 6.6, 7.6], "RPBE": [-0.19, 0.74, 6.2, 7.4, 8.3], "bonds_at_the_saddle": "C–H 1.45 Å", "log10_prefactor": 13.9}, {"step": "Rh(cyclo[CH2CHCHCHCHCH])* → Rh* + cyclo[CH2CHCHCHCHCH]*", "rev-vdW-DF2": [-0.18, 0.28, 9.4, 10.0, 10.4], "r²SCAN+rVV10": [-0.13, 0.3, 9.2, 9.8, 10.2], "optB88-vdW": [-0.21, 0.25, 9.7, 10.2, 10.6], "RPBE": [-0.29, 0.24, 9.8, 10.3, 10.7], "bonds_at_the_saddle": "Rh–C 3.33 Å", "log10_prefactor": 12.4}, {"step": "cyclo[C(CHCH3)CHCHCHCH]* → cyclo[C(CHCH2)CHCHCHCH]* + H*", "rev-vdW-DF2": [-0.33, 0.39, 9.8, 10.3, 10.7], "r²SCAN+rVV10": [-0.42, 0.36, 10.1, 10.6, 10.9], "optB88-vdW": [-0.26, 0.49, 8.8, 9.5, 9.9], "RPBE": [-0.12, 0.58, 7.8, 8.7, 9.2], "bonds_at_the_saddle": "C–H 1.48 Å", "log10_prefactor": 13.8}, {"step": "cyclo[C(CHCH2)CHCHCHCH]* → cyclo[C(CHCH)CHCHCHCH]* + H*", "rev-vdW-DF2": [0.02, 0.51, 8.8, 9.5, 10.0], "r²SCAN+rVV10": [-0.06, 0.47, 9.1, 9.8, 10.2], "optB88-vdW": [0.1, 0.6, 7.8, 8.7, 9.3], "RPBE": [0.15, 0.63, 7.4, 8.4, 9.0], "bonds_at_the_saddle": "C–H 1.62 Å", "log10_prefactor": 13.9}, {"step": "cyclo[C(CHCH)CHCHCHCH]* → CHCHCHCHCCHCH*", "rev-vdW-DF2": [0.38, 1.03, 2.5, 4.4, 5.7], "r²SCAN+rVV10": [0.31, 1.04, 2.4, 4.3, 5.6], "optB88-vdW": [0.37, 1.08, 2.0, 4.0, 5.3], "RPBE": [0.39, 1.07, 2.1, 4.1, 5.4], "bonds_at_the_saddle": "C–C 2.01 Å", "log10_prefactor": 13.4}, {"step": "cyclo[CH2CHCHCHCHCH]* → C6H6* + H*", "rev-vdW-DF2": [-0.82, 0.22, 10.7, 11.0, 11.2], "r²SCAN+rVV10": [-0.93, 0.18, 11.1, 11.3, 11.5], "optB88-vdW": [-0.77, 0.28, 10.1, 10.5, 10.8], "RPBE": [-0.71, 0.29, 10.0, 10.4, 10.7], "bonds_at_the_saddle": "C–H 1.22 Å", "log10_prefactor": 12.9}, {"step": "CHCHCHCHCCHCH* → CHCHCCHCHCHC* + H*", "rev-vdW-DF2": [-0.17, 0.56, 9.3, 10.1, 10.7], "r²SCAN+rVV10": [-0.25, 0.55, 9.3, 10.1, 10.7], "optB88-vdW": [-0.06, 0.67, 8.1, 9.1, 9.8], "RPBE": [-0.08, 0.64, 8.4, 9.4, 10.0], "bonds_at_the_saddle": "C–H 1.49 Å", "log10_prefactor": 15.0}, {"step": "CHCHCCHCHCHC* → CCHCHCHC* + C2H2*", "rev-vdW-DF2": [-0.16, 1.15, 1.5, 3.5, 5.0], "r²SCAN+rVV10": [-0.28, 1.15, 1.5, 3.5, 5.0], "optB88-vdW": [-0.13, 1.17, 1.3, 3.4, 4.9], "RPBE": [-0.19, 1.14, 1.6, 3.7, 5.1], "bonds_at_the_saddle": "C–C 2.00 Å", "log10_prefactor": 13.7}, {"step": "C6H6* → C6H6(g)", "rev-vdW-DF2": [2.91, 2.91, -13.9, -8.6, -4.8], "r²SCAN+rVV10": [3.36, 3.36, -18.7, -12.5, -8.2], "optB88-vdW": [2.76, 2.76, -12.3, -7.2, -3.7], "RPBE": [1.21, 1.21, 4.2, 6.4, 7.9], "log10_prefactor": 17.0}, {"step": "CCHCHCHC* → CHCHCHC* + C*", "rev-vdW-DF2": [-0.36, 1.26, 0.3, 2.6, 4.2], "r²SCAN+rVV10": [-0.42, 1.39, -1.1, 1.4, 3.2], "optB88-vdW": [-0.25, 1.26, 0.4, 2.6, 4.2], "RPBE": [-0.29, 1.15, 1.5, 3.5, 5.0], "bonds_at_the_saddle": "C–C 2.04 Å", "log10_prefactor": 13.7}, {"step": "CHCHCHC* → CCHCHC* + H*", "rev-vdW-DF2": [-0.41, 0.32, 11.2, 11.6, 12.0], "r²SCAN+rVV10": [-0.52, 0.28, 11.6, 12.0, 12.2], "optB88-vdW": [-0.32, 0.41, 10.3, 10.8, 11.3], "RPBE": [-0.34, 0.38, 10.6, 11.1, 11.5], "bonds_at_the_saddle": "C–H 1.48 Å", "log10_prefactor": 14.4}, {"step": "C2H2* → CHC* + H*", "rev-vdW-DF2": [0.09, 0.79, 6.3, 7.5, 8.4], "r²SCAN+rVV10": [-0.01, 0.75, 6.7, 7.9, 8.7], "optB88-vdW": [0.17, 0.86, 5.4, 6.9, 7.9], "RPBE": [0.16, 0.84, 5.7, 7.1, 8.1], "bonds_at_the_saddle": "C–H 1.54 Å", "log10_prefactor": 14.5}, {"step": "CHC* → C2* + H*", "rev-vdW-DF2": [0.84, 1.5, -1.5, 1.1, 2.9], "r²SCAN+rVV10": [0.73, 1.49, -1.4, 1.2, 3.0], "optB88-vdW": [0.82, 1.49, -1.4, 1.1, 3.0], "RPBE": [0.9, 1.55, -2.1, 0.6, 2.5], "bonds_at_the_saddle": "C–H 1.63 Å", "log10_prefactor": 14.3}, {"step": "C2* → 2 C*", "rev-vdW-DF2": [-1.88, 0.79, 4.3, 5.7, 6.7], "r²SCAN+rVV10": [-2.01, 0.79, 4.3, 5.7, 6.7], "optB88-vdW": [-1.68, 0.91, 3.0, 4.6, 5.8], "RPBE": [-1.75, 0.85, 3.7, 5.2, 6.3], "bonds_at_the_saddle": "C–C 1.80 Å", "log10_prefactor": 12.7}, {"step": "2 H* → H2*, with no saddle by assumption", "times": "9/2", "note": "Many starts of H2* fell apart as they relaxed on the learned potential PET-MAD, so the simulation lets it split and rejoin with no saddle, beside any path that has one. DFT didn't test that.", "reaction_energy_eV": {"rev-vdW-DF2": 0.99, "r²SCAN+rVV10": 1.2, "optB88-vdW": 0.89, "RPBE": 0.8}}, {"step": "H2* → H2(g)", "times": "9/2", "rev-vdW-DF2": [0.05, 0.05, 11.3, 11.2, 11.2], "r²SCAN+rVV10": [0.08, 0.08, 11.0, 11.0, 11.0], "optB88-vdW": [0.07, 0.07, 11.1, 11.1, 11.1], "RPBE": [-0.05, 0.0, 12.4, 12.1, 11.9], "log10_prefactor": 11.7}, {"step": "Rh* → Rh(s)", "reaction_energy_eV": {"rev-vdW-DF2": -0.83, "r²SCAN+rVV10": -0.84, "optB88-vdW": -0.76, "RPBE": -0.67}}]}, {"dose": "H2", "sum": "CCHCHC* + 13 H2(g) + 3 C* → 7 CH4(g)", "steps": [{"step": "CCHCHC* → CHCHC* + C*", "rev-vdW-DF2": [0.09, 1.32, -0.6, 1.8, 3.5], "r²SCAN+rVV10": [-0.02, 1.3, -0.4, 1.9, 3.6], "optB88-vdW": [0.11, 1.35, -0.9, 1.6, 3.3], "RPBE": [0.13, 1.38, -1.2, 1.3, 3.0], "bonds_at_the_saddle": "C–C 1.78 Å", "log10_prefactor": 13.4}, {"step": "CHCHC* → C2H2* + C*", "rev-vdW-DF2": [-1.18, 0.28, 10.6, 11.0, 11.3], "r²SCAN+rVV10": [-1.29, 0.26, 10.9, 11.2, 11.5], "optB88-vdW": [-1.09, 0.41, 9.1, 9.8, 10.3], "RPBE": [-1.07, 0.4, 9.3, 10.0, 10.4], "bonds_at_the_saddle": "C–C 1.74 Å", "log10_prefactor": 13.5}, {"step": "H2(g) → H2*", "times": "13", "rev-vdW-DF2": [-0.05, 0.0, 5.8, 5.7, 5.7], "r²SCAN+rVV10": [-0.08, 0.0, 5.8, 5.7, 5.7], "optB88-vdW": [-0.07, 0.0, 5.8, 5.7, 5.7], "RPBE": [0.05, 0.05, 5.8, 5.7, 5.7]}, {"step": "C2H2* → 2 CH*", "rev-vdW-DF2": [-0.55, 1.21, 0.7, 2.9, 4.4], "r²SCAN+rVV10": [-0.67, 1.19, 1.0, 3.1, 4.6], "optB88-vdW": [-0.41, 1.3, -0.3, 2.1, 3.7], "RPBE": [1.25, 0.3, 2.5, 4.1], "bonds_at_the_saddle": "C–C 1.89 Å", "log10_prefactor": 13.5}, {"step": "H2* → 2 H*, with no saddle by assumption", "times": "13", "note": "Many starts of H2* fell apart as they relaxed on the learned potential PET-MAD, so the simulation lets it split and rejoin with no saddle, beside any path that has one. DFT didn't test that.", "reaction_energy_eV": {"rev-vdW-DF2": -0.99, "r²SCAN+rVV10": -1.2, "optB88-vdW": -0.89, "RPBE": -0.8}}, {"step": "C* + H* → CH*", "times": "5", "rev-vdW-DF2": [0.2, 0.85, 4.3, 5.8, 6.9], "r²SCAN+rVV10": [0.31, 0.92, 3.6, 5.2, 6.4], "optB88-vdW": [0.14, 0.87, 4.0, 5.6, 6.7], "RPBE": [0.11, 0.84, 4.4, 5.9, 7.0], "bonds_at_the_saddle": "C–H 1.39 Å", "log10_prefactor": 13.3}, {"step": "CH* + H* → CH2*", "times": "7", "rev-vdW-DF2": [0.77, 0.79, 4.3, 5.9, 7.0], "r²SCAN+rVV10": [0.81, 0.84, 3.8, 5.5, 6.7], "optB88-vdW": [0.76, 0.81, 4.3, 5.8, 6.9], "RPBE": [0.74, 0.77, 4.6, 6.1, 7.2], "bonds_at_the_saddle": "C–H 1.42 Å", "log10_prefactor": 12.8}, {"step": "CH2* + H* → CH3*", "times": "7", "rev-vdW-DF2": [0.22, 0.56, 6.2, 7.5, 8.3], "r²SCAN+rVV10": [0.33, 0.67, 5.1, 6.5, 7.5], "optB88-vdW": [0.08, 0.45, 7.4, 8.4, 9.2], "RPBE": [0.04, 0.42, 7.6, 8.6, 9.3], "bonds_at_the_saddle": "C–H 1.66 Å", "log10_prefactor": 12.4}, {"step": "CH3* + H* → CH4*", "times": "7", "rev-vdW-DF2": [0.12, 0.59, 7.1, 8.3, 9.2], "r²SCAN+rVV10": [0.27, 0.69, 6.1, 7.5, 8.4], "optB88-vdW": [0.0, 0.57, 7.4, 8.5, 9.3], "RPBE": [-0.28, 0.46, 8.5, 9.4, 10.1], "bonds_at_the_saddle": "C–H 1.53 Å", "log10_prefactor": 13.5}, {"step": "CH4* → CH4(g)", "times": "7", "rev-vdW-DF2": [0.15, 0.15, 11.0, 11.2, 11.2], "r²SCAN+rVV10": [0.22, 0.22, 10.3, 10.6, 10.7], "optB88-vdW": [0.2, 0.2, 10.6, 10.8, 10.9], "RPBE": [-0.13, 0.0, 13.0, 13.1, 13.1], "log10_prefactor": 12.5}]}]}, "competing_reactions": {"fastest_steps_of_each_reactant_and_ligand": {"Rh(EtCp)(chd)*": [{"step": "Rh(EtCp)(chd)* + H* → Rh(chd)* + EtCpH*", "note": "Its top isn't a converged saddle, but is held where a learned potential's was.", "rev-vdW-DF2": [-2.09, 0.23, 11.5, 11.8, 12.1], "r²SCAN+rVV10": [-2.25, 0.23, 11.4, 11.8, 12.0], "optB88-vdW": [-2.1, 0.26, 11.1, 11.5, 11.8], "RPBE": [-1.21, 0.25, 11.2, 11.6, 11.9], "log10_prefactor": 13.8}, {"step": "Rh(EtCp)(chd)* → Rh(cyclo[C(CHCH3)CHCHCHCH])(chd)* + H*", "values": "as above"}, {"step": "Rh(EtCp)(chd)* → Rh(EtCp)* + chd*", "note": "Its top isn't a converged saddle, but is held where a learned potential's was.", "rev-vdW-DF2": [-2.67, 0.19, 10.8, 11.1, 11.3], "r²SCAN+rVV10": [-2.88, 0.2, 10.7, 11.0, 11.2], "optB88-vdW": [-2.7, 0.15, 11.2, 11.5, 11.6], "RPBE": [-2.22, 0.3, 9.7, 10.2, 10.5], "log10_prefactor": 12.8}, {"step": "Rh(EtCp)(chd)* → Rh(EtCp)(chd)(g)", "rev-vdW-DF2": [1.87, 1.87, -2.5, 1.0, 3.4], "r²SCAN+rVV10": [2.33, 2.33, -7.5, -3.1, -0.1], "optB88-vdW": [1.86, 1.86, -2.4, 1.0, 3.4], "RPBE": [-0.2, 0.0, 13.0, 13.1, 13.1], "log10_prefactor": 17.4}], "H2*": [{"step": "H2* → 2 H*", "note": "Its lowest proposed path had no saddle. Any further barrier is the height of a pose on that path over the lowest one.", "rev-vdW-DF2": [-0.99, 0.01, 12.6, 12.7, 12.8], "r²SCAN+rVV10": [-1.2, 0.03, 12.4, 12.5, 12.6], "optB88-vdW": [-0.89, 0.01, 12.6, 12.7, 12.8], "RPBE": [-0.8, 0.0, 13.0, 13.1, 13.1], "log10_prefactor": 12.8}, {"step": "H2* → H2(g)", "values": "as above"}], "(EtCp)*": [{"step": "(EtCp)* → cyclo[C(CHCH3)CHCHCHCH]* + H*", "rev-vdW-DF2": [-0.44, 0.23, 11.0, 11.3, 11.4], "r²SCAN+rVV10": [-0.57, 0.17, 11.7, 11.8, 11.9], "optB88-vdW": [-0.4, 0.3, 10.3, 10.6, 10.9], "RPBE": [-0.15, 0.46, 8.5, 9.2, 9.7], "bonds_at_the_saddle": "C–H 1.39 Å", "log10_prefactor": 13.2}], "chd*": [{"step": "chd* → cyclo[CH2CHCHCHCHCH]* + H*", "rev-vdW-DF2": [-0.64, 0.18, 12.1, 12.3, 12.4], "r²SCAN+rVV10": [-0.72, 0.16, 12.3, 12.5, 12.6], "optB88-vdW": [-0.59, 0.25, 11.3, 11.6, 11.9], "RPBE": [-0.49, 0.29, 10.9, 11.3, 11.6], "bonds_at_the_saddle": "C–H 1.44 Å", "log10_prefactor": 13.9}, {"step": "chd* → chd(g)", "rev-vdW-DF2": [2.68, 2.68, -10.4, -5.4, -2.0], "r²SCAN+rVV10": [3.12, 3.12, -15.1, -9.3, -5.3], "optB88-vdW": [2.59, 2.59, -9.4, -4.6, -1.3], "RPBE": [1.02, 1.02, 7.3, 9.2, 10.5], "log10_prefactor": 18.1}]}, "the_precursor_alone": {"about": "One dose and purge of the precursor on the clean face at 400 °C, in rev-vdW-DF2's simulation.", "gases_given_off_less_taken_up_per_nm2": {"H2(g)": 10, "Rh(EtCp)(chd)(g)": -2.0, "C6H6(g)": 1.8}, "left_on_each_nm2": {"C*": 7.5, "CCHCHCC*": 1.3, "CCCHCHCC*": 0.18, "CCHCHC*": 0.08}, "one_of_its_routes": "Rh(EtCp)(chd)(g) → Rh(s) + C6H6(g) + CCHCHCC* + 9/2 H2(g) + 2 C*", "steps": [{"step": "Rh(EtCp)(chd)(g) → Rh(EtCp)(chd)*", "values": "as above"}, {"step": "Rh(EtCp)(chd)* → Rh(cyclo[C(CHCH3)CHCHCHCH])(chd)* + H*", "values": "as above"}, {"step": "Rh(cyclo[C(CHCH3)CHCHCHCH])(chd)* → Rh(chd)* + cyclo[C(CHCH3)CHCHCHCH]*", "values": "as above"}, {"step": "Rh(chd)* → Rh(cyclo[CH2CHCHCHCHCH])* + H*", "values": "as above"}, {"step": "Rh(cyclo[CH2CHCHCHCHCH])* → Rh* + cyclo[CH2CHCHCHCHCH]*", "values": "as above"}, {"step": "cyclo[C(CHCH3)CHCHCHCH]* → cyclo[C(CHCH2)CHCHCHCH]* + H*", "values": "as above"}, {"step": "cyclo[C(CHCH2)CHCHCHCH]* → cyclo[C(CHCH)CHCHCHCH]* + H*", "values": "as above"}, {"step": "cyclo[C(CHCH)CHCHCHCH]* → CHCHCHCHCCHCH*", "values": "as above"}, {"step": "cyclo[CH2CHCHCHCHCH]* → C6H6* + H*", "values": "as above"}, {"step": "CHCHCHCHCCHCH* → CHCHCCHCHCHC* + H*", "values": "as above"}, {"step": "CHCHCCHCHCHC* → CCHCHCHC* + C2H2*", "values": "as above"}, {"step": "C6H6* → C6H6(g)", "values": "as above"}, {"step": "CCHCHCHC* → CHCHCHC* + C*", "values": "as above"}, {"step": "CHCHCHC* → CCHCHC* + H*", "values": "as above"}, {"step": "C2H2* → CHC* + H*", "values": "as above"}, {"step": "CHC* → C2* + H*", "values": "as above"}, {"step": "C2* → 2 C*", "values": "as above"}, {"step": "CCHCHC* + C* → CCHCHCC*", "rev-vdW-DF2": [1.08, 1.94, -7.7, -4.1, -1.5], "r²SCAN+rVV10": [1.31, 2.1, -9.3, -5.5, -2.7], "optB88-vdW": [0.9, 1.89, -7.1, -3.6, -1.1], "RPBE": [0.89, 1.88, -7.0, -3.5, -1.1], "bonds_at_the_saddle": "C–C 1.81 Å", "log10_prefactor": 13.0}, {"step": "2 H* → H2*, with no saddle by assumption", "times": "9/2", "values": "as above"}, {"step": "H2* → H2(g)", "times": "9/2", "values": "as above"}, {"step": "Rh* → Rh(s)", "values": "as above"}]}, "by_thermodynamics": {"about": "Each reactant's most favourable overall reaction by itself or with the film, whatever its rate, among the calculated solids and this network's gases, by rev-vdW-DF2's free energy at 300 °C.", "Rh(EtCp)(chd)": {"reaction": "Rh(EtCp)(chd)(g) → Rh(s) + 35/4 C(s) + 17/4 CH4(g)", "electronic energy, and free energy at 200, 300 and 400 °C with each gas at 1 bar, in eV": {"rev-vdW-DF2": [-5.1, -7.24, -7.64, -8.02], "r²SCAN+rVV10": [-5.25, -7.4, -7.79, -8.17], "optB88-vdW": [-5.29, -7.44, -7.83, -8.21], "RPBE": [-4.25, -6.39, -6.79, -7.17]}, "agreement": "The functionals agree on the sign at 300 °C, where they differ by up to 1.04 eV, or 14% of its mean size."}, "H2": "none"}, "decomposition_in_the_gas": {"method": "Single points in Gaussian bases in our DFT code, on PBE0-D3(BJ) structures, for the single steps that a search with the learned potential OrbMol-v2 found likeliest. Saddles have transition-state theory's rates, and bonds that break without one a ceiling, from rejoining at every collision. The rates are for 10 Pa of the vapour in 100 Pa of N2, and are forward ones alone, so less is lost where the products rejoin. Surfaces, chains and routes of several steps aren't counted, and can be far faster. Against 5 measured rates of silanes' and aluminium alkyls' eliminations at high pressure, the rates were off by a mean factor of 18.1 in ωB97M-V, 19.8 in PBE0-D3(BJ) and 86.0 in r²SCAN-D4. As free-energy barriers, in ωB97M-V, 8 differences between them of over 0.2 eV (0.68 on average) were 29% off, and 100% had the right sign. So ωB97M-V missed our pass mark (tenfold, with differences under 50% off and 85% right in sign). No transition metal's rate was checked, nor the slowing at low pressure. These rates aren't in the simulation.", "Rh(EtCp)(chd)": {"fastest_at_400_°C": "Rh(EtCp)(chd) → Rh(EtCp) + chd", "doubts": ["A cyclic diene can pass its hydrogens to the metal and on to another ligand, or lose them as H2, in several steps, which the total lacks.", "Some of these results are doubtful; see the notes after them."], "log10 of a ceiling on the calculated channels' forward rate per second at 200, 300 and 400 °C": {"ωB97M-V": [-13.1, -7.1, -2.9], "PBE0-D3(BJ)": [-15.3, -8.9, -4.4], "r²SCAN-D4": [-17.5, -10.7, -6.0], "ωB97M(2)": [-20.3, -13.0, -7.9], "CCSD(T)": [-18.8, -11.8, -6.9]}, "notes_on_the_results": {"doubts": ["The fastest channel, Rh(EtCp)(chd) → Rh(EtCp) + chd, needs a change of spin, so its real rate may be lower by many powers of ten.", "ωB97M-V's energy of Rh(EtCp)(chd) → Rh(EtCp) + chd is 52 kJ/mol below CCSD(T)'s 373 (both electronic), so the main value is unsure."]}}, "H2": {"fastest_at_400_°C": "H2 → 2 H", "log10 of a ceiling on the calculated channels' forward rate per second at 200, 300 and 400 °C": {"ωB97M-V": [-39.8, -31.6, -25.8], "PBE0-D3(BJ)": [-38.0, -30.1, -24.5], "r²SCAN-D4": [-39.4, -31.3, -25.6], "ωB97M(2)": [-39.8, -31.6, -25.8], "CCSD(T)": [-40.2, -31.9, -26.1]}}}}, "simulated_growth": {"about": "Simulated every 25 °C. Growth is the metal's atoms a nm² in the last cycle, and counts from 0.15. It's unlimited, as in chemical vapour deposition, if it's over 30 or if a dose of the precursor by itself still deposits over a quarter as much after 200 to 1,900 s of it, on the shared steps, which lack any traps or routes that this cycle's add. That deposit may then still be changing, by tenfold or more. What one reactant deposits otherwise is named at about that share, and etching is a net loss of the metal. Such rates assume an endless supply of gas. Self-limited growth needn't be saturated, since the cycle may clear the residues that stop a reactant by itself. A window is where growth is self-limited, the metal's share of the deposit is within 9 at.% of the film's, the precursor doesn't go on depositing with its residues, and no foreign solid is named. One is named only if it's favoured at the end of every dose (in unlimited growth, of the precursor's), among the elements and the incomplete set of compounds, nearly all binary, that were calculated. The face also has to hold over one atom a nm² of each of its foreign elements, even if only in whole ligands, so a solid may be favoured within a window too. Of several, the one that gains most for each of its atoms is named, though another may be more stable. All four functionals put every checked deposition from a halide, a carbonyl or RuO4 too far uphill, by about half of its enthalpy's mean size, so a lack of growth, or etching, may be false even where they agree.", "doubt": "The precursor's carbon has no sink in the model's main runs, so any that stays shuts the face, and limits the growth by assumption. A lack of deposition by the precursor alone, or a window's upper end, is therefore no sign that it's stable. In the other limit, if its carbon can also become graphite with no barrier, which may be too easy, the precursor alone first goes on depositing at 275 °C in rev-vdW-DF2. Only bare C atoms and chains become graphite, so any other fragments can jam the face, and delay that by over 100 K. Whether rev-vdW-DF2 has a window rests on which adsorbates are assumed to crowd each other.", "rev-vdW-DF2": {"outcomes": {"50 to 75 °C": "no growth of Rh", "100 to 150 °C": "no growth of Rh, with solid C favoured", "175 °C": "no growth of Rh", "200 °C": "no growth of Rh, with solid C favoured", "225 to 275 °C": "self-limited growth, with solid C favoured", "300 to 650 °C": "self-limited growth"}, "°C": [100, 150, 200, 250, 300, 350, 400], "Rh in a cycle": [0, 0, 0.12, 0.21, 0.35, 0.46, 0.47], "Rh from the precursor alone, with no sink for its carbon": [0, 0, 0, 0, 0, 0, 0], "Rh from the precursor alone, if its residues can form solids, and its carbon graphite, with no barrier": [0, 0, 0.0051, 0.0054, 3.4, 6.0, 91], "still_changing_in_the_last_cycle": "150 to 175 °C", "C left in broken ligands by its first dose": [19, 19, 19, 19, 18, 17, 16], "at_200_°C_where_the_cycles_give_no_growth": {"left_on_each_nm2": {"C*": 1.9, "CCHCHCHC*": 1.5, "CCHCHC*": 1.2, "CHC*": 0.28}, "most_limiting_step": "CH3* + H* → CH4*, in the dose and purge of H2. Its barrier on the bare face is 0.59 eV. Made ten times faster both ways, it raises the growth a few cycles later from 0.12 to 0.27, the most of 27 tried that pile up no residue. Over the last 20 of 200 more cycles the mean growth is 0.29 with that haste, and 0.12 without."}}, "r²SCAN+rVV10": {"outcomes": {"50 to 225 °C": "no growth of Rh", "250 to 650 °C": "self-limited growth"}, "°C": [100, 150, 200, 250, 300, 350, 400], "Rh in a cycle": [0, 0.0073, 0, 0.17, 0.91, 1.4, 1.4], "Rh from the precursor alone, with no sink for its carbon": [0, 0, 0, 0, 0, 0, 0], "Rh from the precursor alone, if its residues can form solids, and its carbon graphite, with no barrier": [0, 0, 0.0057, 0, 0.012, 3.5, 4.3], "C left in broken ligands by its first dose": [21, 21, 22, 20, 19, 18, 16], "at_225_°C_where_the_cycles_give_no_growth": {"left_on_each_nm2": {"CCHCHCHC*": 3.5, "CCHCHC*": 0.096}, "most_limiting_step": "CCHCHCHC* → CHCHCHC* + C*, in the dose and purge of H2. Its barrier on the bare face is 1.39 eV. Made ten times faster both ways, it raises the growth a few cycles later from 8e-05 to 0.00053, the most of 22 tried that pile up no residue. Over the last 20 of 200 more cycles the mean growth is 0.0006 with that haste, and 8.8e-05 without."}}, "optB88-vdW": {"outcomes": {"50 to 175 °C": "no growth of Rh", "200 to 650 °C": "self-limited growth, with solid C favoured"}, "°C": [100, 150, 200, 250, 300, 350, 400], "Rh in a cycle": [0, 0.0089, 0.24, 0.5, 0.78, 0.85, 0.75], "Rh from the precursor alone, with no sink for its carbon": [0, 0, 0, 0, 0, 0, 0], "Rh from the precursor alone, if its residues can form solids, and its carbon graphite, with no barrier": [0, 0, 0.0068, 0, 3.7, 5.2, 60], "C left in broken ligands by its first dose": [19, 19, 19, 19, 19, 18, 18], "at_175_°C_where_the_cycles_give_no_growth": {"left_on_each_nm2": {"CCHCHCHC*": 2.2, "CCHCHC*": 0.86, "CHC*": 0.8, "C*": 0.26}, "most_limiting_step": "CCHCHCHC* → CHCHCHC* + C*, in the dose and purge of H2. Its barrier on the bare face is 1.26 eV. Made ten times faster both ways, it raises the growth a few cycles later from 0.051 to 0.089, the most of 33 tried that pile up no residue. Over the last 20 of 200 more cycles the mean growth is 0.11 with that haste, and 0.052 without."}}, "RPBE": {"outcomes": {"50 to 650 °C": "no growth of Rh"}, "°C": [100, 150, 200, 250, 300, 350, 400], "Rh in a cycle": [0, 0, 0, 0, 0, 0, 0], "Rh from the precursor alone, with no sink for its carbon": [0, 0, 0, 0, 0, 0, 0], "Rh from the precursor alone, if its residues can form solids, and its carbon graphite, with no barrier": [0, 0, 0, 0, 0, 0, 0], "C left in broken ligands by its first dose": [0, 0, 0, 0, 0, 0.0074, 0.014], "at_400_°C_where_the_cycles_give_no_growth": {"left_on_each_nm2": {"C*": 1.0}, "most_limiting_step": "The face is still slowly filling with C, of which the doses remove less than they bring."}}, "rev-vdW-DF2, if every adsorbate crowds every other": {"50 °C": "no growth of Rh", "75 to 525 °C": "no growth of Rh, with solid C favoured", "550 to 650 °C": "no growth of Rh"}}, "one_simulated_cycle": {"about": "Cycle 6 of rev-vdW-DF2's simulation at 350 °C, on each nm². Only the largest amounts are given.", "doses": [{"dose": "Rh(EtCp)(chd)", "gases_given_off_less_taken_up": {"H2(g)": 2.0, "Rh(EtCp)(chd)(g)": -0.46, "C6H6(g)": 0.45}, "left_after_its_purge": {"C*": 7.1, "CCHCHCC*": 0.33, "CCHCHC*": 0.19}}, {"dose": "H2", "gases_given_off_less_taken_up": {"H2(g)": -5.7, "CH4(g)": 3.0, "C2H4(g)": 0.13}, "left_after_its_purge": {"C*": 6.4}}]}, "simulated_window_up_to_400_°C": {"rev-vdW-DF2": "300 to 400 °C", "r²SCAN+rVV10": "250 to 400 °C", "optB88-vdW": "none", "RPBE": "none", "agreement": "The functionals disagree on whether there is one.", "rev-vdW-DF2, if every adsorbate crowds every other": "none", "what the precursor's own deposition leaves of each window if its carbon can also become graphite with no barrier": {"rev-vdW-DF2": "none", "r²SCAN+rVV10": "250 to 300 °C"}, "caveat": "Within rev-vdW-DF2's window, a long dose of the precursor by itself favours solid C. It might go on decomposing on that solid, which the model can't show, so a real window may end far lower.", "solids_within_a_cycle": "At 350 °C rev-vdW-DF2 favours solid C after Rh(EtCp)(chd), by 0.66 eV an atom. The model keeps such atoms on top, for another dose to remove, so a real film may be less pure, or that solid.", "self-limited growth, without the window's other conditions": {"rev-vdW-DF2": "225 to 400 °C", "r²SCAN+rVV10": "250 to 400 °C", "optB88-vdW": "200 to 400 °C", "RPBE": "none"}}}